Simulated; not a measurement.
{"material": "amorphous SiO₂/largely crystalline HfO₂ with an oxide layer of 75% B and 25% Ag", "family": "dipole layers between amorphous silica and largely crystalline hafnia", "design": {"dopant": "Ag", "codopant": "B", "share": 75}, "added_cations_1e14_per_cm2": {"Ag": 1.81, "B": 5.44}, "method": "Learned potentials made this structure. NEP89 quenched the two films, and PET-MAD relaxed them, and then, with every mass set to 25 u, melted the middle of the stack at 5000 K, held it at 3200 K for 4.5 ps, cooled it to 1400 K in 9 ps and then to 100 K, and relaxed it. r²SCAN at 500 eV (PAW, Γ point, dipole correction) then relaxed it for up to 12 steps, towards 0.12 eV/Å. Atoms tagged 0 stayed where the potentials put them, and those tagged 2 moved as one body. The undoped stacks' and crystalline oxides' values were calculated beforehand in the DFT code, with the same PAW files. A threshold shift is the vacuum step of a blank, which is the same stack with a layer of HfO₂, less this stack's.", "check_against_measurements": "This method missed its check: for six elements, differences between mean shifts were 0.32 V off, where 0.25 was allowed and predicting no change gives 0.44. That supports a large change's direction, and not its size. The other quantities are unchecked. No measured shift was compared for Ag. No measured shift was compared for B.", "limits": "There is no silicon channel, gate metal or fixed charge, and the layer was put at the interface by hand. The potentials have no explicit long-range electrostatics. PET-MAD's energies favour large dipoles more than r²SCAN's do, so it probably exaggerates differences between layers. The slab's free faces can set its gap. The melt's height is fixed by an assumed volume for each oxide, which the added thickness mostly repeats.", "note": "This is one small glass. Its step scatters from glass to glass by 0.6 to 1.2 V, depending on the layer, so only the mean of many is a prediction. A state's shares are as the DFT code divides it among the atoms, and another division would give other shares.", "zero_of_the_shifts": "The blank only adds HfO₂ to HfO₂, which should shift nothing, yet its vacuum step lies 0.26 ± 0.05 V from that of the stack with no layer, for an unknown cause. So the zero of these shifts is unsure by about that much, and those from the blank were mostly more negative than the measured ones.", "threshold_shift_of_all_cells_V": {"mean": -0.613, "standard_error": 0.095, "cells": 127, "mean_from_the_stack_with_no_layer": -0.352}, "r2SCAN": {"vacuum_step_hafnia_less_silica_eV": -0.237, "slab_gap_eV": 3.747, "highest_filled_state_shares": {"Si": 0.0, "O": 0.52, "Hf": 0.02, "B": 0.01, "Ag": 0.45}, "lowest_empty_state_shares": {"Si": 0.06, "O": 0.53, "Hf": 0.19, "B": 0.03, "Ag": 0.18}, "threshold_shift_V": -1.675, "largest_force_left_eV_per_angstrom": 0.089, "dopants": {"Ag": {"effective_coordination_number": 3.79, "oxygen_bond_angstrom": 2.347, "share_of_its_oxygens_on_Si": 0.44, "share_of_its_oxygens_on_Hf": 0.67}, "B": {"effective_coordination_number": 2.9, "oxygen_bond_angstrom": 1.377, "share_of_its_oxygens_on_Si": 0.28, "share_of_its_oxygens_on_Hf": 0.78}}, "Si_O_Si_bridges": 44, "oxygens_on_one_Si": 8, "O_O_bonds": 0}, "structure_from_the_learned_potentials": {"cell_angstrom": [10.5, 10.5, 29.0], "elements": "Si Si O O O O Si Si O Si Si Si O O Si O O O O O Si Si Si O Si Si O O Si Si O Si O O O O O Si Si O O O O O O O O O O O Si O Si O O O Si O O O Si O O O O O O O O Si Si O O O O O O O O Hf Hf O Hf Hf O O Hf O O Hf Hf O O O Hf O O O O O O O Hf O O Hf Hf Hf Hf O O Hf Hf O O O Hf Hf O O O O O O Hf O O Hf Hf O O O O Hf O O Hf O O O Hf O Hf O O O B B B Ag Ag O B O B O O O B O O O", "tags": "010100010111011111010101011000001110111100011011101101011010000110011010122222112222222112211212121211111112222112212221112122121212211111221111111111111111111111", "positions_angstrom": [[0.085, 1.847, 6.452], [0.977, 8.025, 9.426], [5.733, 1.923, 9.114], [1.382, 2.946, 11.582], [9.48, 2.924, 5.821], [9.494, 8.159, 6.392], [8.336, 3.964, 6.447], [1.247, 9.843, 14.514], [6.788, 7.422, 6.162], [2.984, 2.716, 11.381], [6.943, 1.945, 10.236], [3.847, 0.262, 12.842], [6.843, 3.628, 5.873], [3.485, 6.926, 11.882], [4.648, 7.989, 11.43], [3.757, 3.586, 12.505], [6.056, 7.422, 12.063], [1.516, 0.392, 15.774], [8.656, 5.58, 6.343], [7.353, 9.486, 13.024], [0.212, 9.227, 6.743], [0.386, 4.174, 11.259], [4.4, 2.756, 8.719], [9.581, 4.363, 12.302], [8.275, 7.118, 6.824], [8.716, 7.083, 9.876], [10.379, 10.406, 13.848], [4.267, 8.167, 5.38], [3.259, 9.254, 6.131], [3.869, 7.798, 8.499], [1.657, 8.867, 6.019], [5.261, 3.991, 6.134], [3.793, 4.115, 14.749], [8.142, 5.779, 10.615], [1.327, 6.908, 13.357], [4.216, 2.88, 5.509], [4.372, 9.454, 11.961], [6.85, 0.497, 13.097], [7.546, 8.103, 12.276], [3.53, 3.27, 9.968], [1.594, 2.156, 5.903], [10.28, 0.24, 6.256], [2.362, 7.375, 8.927], [4.777, 7.961, 9.82], [1.318, 8.233, 11.031], [8.092, 7.309, 8.444], [8.389, 1.572, 9.575], [3.347, 1.157, 11.563], [7.187, 3.452, 10.775], [3.715, 9.208, 7.701], [7.995, 4.537, 11.62], [8.3, 8.314, 10.849], [5.203, 6.975, 6.06], [8.492, 7.213, 13.22], [8.313, 3.641, 8.028], [7.99, 1.199, 14.068], [9.328, 0.664, 14.91], [0.012, 2.103, 8.053], [10.283, 6.942, 9.53], [4.516, 6.73, 7.499], [3.172, 1.799, 6.18], [5.078, 5.465, 5.434], [3.427, 1.845, 7.791], [1.294, 5.509, 11.22], [10.05, 3.765, 9.944], [3.462, 0.288, 5.623], [4.916, 3.97, 7.746], [5.31, 0.552, 13.651], [6.732, 1.061, 11.568], [9.313, 2.744, 8.922], [1.853, 6.911, 11.859], [0.502, 9.185, 8.361], [5.781, 10.22, 19.674], [4.261, 4.324, 21.807], [1.785, 2.569, 23.564], [4.594, 6.074, 23.618], [9.844, 2.566, 23.619], [1.785, 6.071, 23.565], [2.979, 7.86, 18.092], [8.737, 5.614, 14.235], [3.151, 9.571, 22.092], [7.034, 9.572, 23.563], [5.739, 7.82, 23.193], [0.487, 4.316, 23.194], [4.261, 0.822, 21.808], [1.733, 7.821, 21.606], [0.486, 7.817, 23.193], [5.751, 5.984, 19.916], [8.873, 1.111, 18.341], [0.49, 0.817, 23.194], [8.402, 9.57, 22.091], [7.278, 4.752, 13.027], [0.514, 9.847, 19.177], [9.514, 0.818, 21.806], [1.815, 0.919, 19.512], [6.984, 7.817, 21.606], [5.015, 2.171, 16.483], [1.785, 9.569, 23.564], [2.933, 9.602, 20.015], [7.035, 6.072, 23.566], [4.653, 9.745, 16.419], [3.332, 1.831, 14.047], [6.585, 4.104, 19.55], [5.966, 2.119, 19.858], [8.453, 2.887, 19.886], [1.491, 7.91, 19.425], [1.396, 4.348, 19.357], [3.15, 6.073, 22.092], [5.736, 0.82, 23.194], [4.593, 9.57, 23.618], [7.031, 2.569, 23.563], [4.276, 9.466, 18.368], [9.299, 9.48, 18.098], [9.844, 6.068, 23.616], [1.734, 4.32, 21.608], [5.464, 7.847, 18.312], [8.4, 2.567, 22.092], [8.401, 6.068, 22.091], [4.591, 2.573, 23.62], [8.328, 9.311, 19.923], [4.835, 4.07, 18.566], [9.004, 10.188, 16.134], [9.511, 4.316, 21.808], [10.424, 6.242, 15.116], [3.151, 2.572, 22.091], [6.983, 0.819, 21.607], [0.422, 6.146, 19.779], [5.736, 4.321, 23.195], [9.483, 6.105, 18.313], [6.981, 4.322, 21.608], [8.26, 6.064, 19.949], [1.734, 0.822, 21.607], [9.512, 7.819, 21.804], [7.018, 7.711, 19.538], [0.087, 7.792, 17.923], [2.9, 6.095, 20.03], [3.862, 3.809, 16.769], [7.349, 4.87, 17.76], [4.262, 7.822, 21.805], [9.844, 9.568, 23.618], [3.688, 0.824, 15.965], [3.088, 0.651, 17.936], [4.26, 6.159, 18.571], [1.023, 8.381, 15.146], [10.277, 1.977, 15.427], [5.262, 5.475, 16.579], [3.621, 3.157, 13.815], [6.178, 0.877, 20.27], [9.341, 2.091, 19.17], [5.155, 5.602, 13.648], [6.942, 1.58, 17.371], [10.412, 4.436, 17.987], [1.068, 1.774, 15.863], [2.693, 2.691, 19.949], [0.758, 7.164, 14.58], [7.421, 5.702, 15.608], [0.219, 2.248, 19.371], [2.677, 9.961, 13.734], [6.641, 5.346, 16.678], [2.058, 2.568, 16.326], [2.588, 4.958, 17.779], [8.129, 7.764, 17.856]]}, "structure_after_r2SCAN": {"cell_angstrom": [10.5, 10.5, 29.0], "elements": "Si Si O O O O Si Si O Si Si Si O O Si O O O O O Si Si Si O Si Si O O Si Si O Si O O O O O Si Si O O O O O O O O O O O Si O Si O O O Si O O O Si O O O O O O O O Si Si O O O O O O O O Hf Hf O Hf Hf O O Hf O O Hf Hf O O O Hf O O O O O O O Hf O O Hf Hf Hf Hf O O Hf Hf O O O Hf Hf O O O O O O Hf O O Hf Hf O O O O Hf O O Hf O O O Hf O Hf O O O B B B Ag Ag O B O B O O O B O O O", "tags": "010100010111011111010101011000001110111100011011101101011010000110011010122222112222222112211212121211111112222112212221112122121212211111221111111111111111111111", "positions_angstrom": [[0.085, 1.847, 6.452], [0.97, 8.026, 9.432], [5.733, 1.923, 9.114], [1.397, 3.03, 11.578], [9.48, 2.924, 5.821], [9.494, 8.159, 6.392], [8.336, 3.964, 6.447], [0.939, 10.239, 14.474], [6.788, 7.422, 6.162], [3.009, 2.848, 11.43], [6.904, 2.018, 10.267], [3.672, 0.216, 12.781], [6.843, 3.628, 5.873], [3.42, 6.857, 11.792], [4.549, 7.959, 11.414], [3.734, 3.803, 12.511], [5.972, 7.515, 12.084], [1.164, 0.886, 15.662], [8.656, 5.58, 6.343], [7.214, 9.615, 13.002], [0.212, 9.227, 6.743], [0.324, 4.193, 11.278], [4.4, 2.756, 8.719], [9.52, 4.257, 12.291], [8.275, 7.118, 6.824], [8.681, 7.106, 9.906], [10.02, 10.745, 13.863], [4.267, 8.167, 5.38], [3.259, 9.254, 6.131], [3.869, 7.798, 8.499], [1.657, 8.867, 6.019], [5.261, 3.991, 6.134], [3.476, 4.643, 14.689], [8.136, 5.814, 10.69], [1.452, 7.238, 13.449], [4.216, 2.88, 5.509], [4.086, 9.38, 11.956], [6.609, 0.597, 13.076], [7.454, 8.223, 12.276], [3.565, 3.304, 9.976], [1.594, 2.156, 5.903], [10.28, 0.24, 6.256], [2.362, 7.375, 8.927], [4.773, 7.99, 9.815], [1.295, 8.28, 11.022], [8.092, 7.309, 8.444], [8.37, 1.636, 9.644], [3.336, 1.282, 11.616], [7.119, 3.508, 10.87], [3.715, 9.208, 7.701], [7.97, 4.575, 11.717], [8.225, 8.358, 10.844], [5.203, 6.975, 6.06], [8.375, 7.355, 13.257], [8.313, 3.641, 8.028], [7.629, 1.424, 14.048], [8.98, 1.025, 14.914], [0.012, 2.103, 8.053], [10.254, 6.971, 9.55], [4.516, 6.73, 7.499], [3.172, 1.799, 6.18], [5.078, 5.465, 5.434], [3.427, 1.845, 7.791], [1.116, 5.6, 11.387], [10.084, 3.796, 9.896], [3.462, 0.288, 5.623], [4.916, 3.97, 7.746], [5.064, 0.566, 13.595], [6.555, 1.101, 11.534], [9.313, 2.744, 8.922], [1.797, 6.982, 11.919], [0.502, 9.185, 8.361], [5.1, 10.973, 19.841], [3.585, 5.012, 21.978], [1.109, 3.256, 23.736], [3.918, 6.761, 23.79], [9.168, 3.254, 23.791], [1.109, 6.759, 23.737], [2.342, 8.536, 18.278], [8.543, 5.85, 14.423], [2.475, 10.258, 22.263], [6.358, 10.26, 23.735], [5.063, 8.507, 23.365], [-0.189, 5.003, 23.366], [3.585, 1.509, 21.979], [1.057, 8.509, 21.777], [-0.19, 8.505, 23.364], [5.102, 6.658, 20.104], [8.267, 1.772, 18.458], [-0.186, 1.504, 23.366], [7.726, 10.257, 22.263], [7.286, 4.863, 13.142], [-0.13, 10.514, 19.358], [8.838, 1.506, 21.978], [1.176, 1.595, 19.67], [6.308, 8.505, 21.778], [4.468, 2.881, 16.731], [1.109, 10.256, 23.736], [2.278, 10.283, 20.188], [6.359, 6.76, 23.737], [4.16, 10.422, 16.644], [3.199, 2.29, 14.237], [5.991, 4.818, 19.71], [5.317, 2.87, 20.077], [7.83, 3.56, 20.011], [0.848, 8.591, 19.596], [0.815, 5.026, 19.468], [2.474, 6.76, 22.263], [5.06, 1.507, 23.365], [3.917, 10.257, 23.79], [6.355, 3.256, 23.735], [3.644, 10.145, 18.561], [8.693, 10.135, 18.254], [9.168, 6.755, 23.788], [1.058, 5.008, 21.78], [4.822, 8.519, 18.509], [7.724, 3.254, 22.264], [7.725, 6.755, 22.263], [3.915, 3.261, 23.791], [7.663, 9.997, 20.074], [4.32, 4.836, 18.59], [8.675, 10.691, 16.236], [8.835, 5.003, 21.979], [10.31, 6.541, 15.003], [2.475, 3.26, 22.263], [6.307, 1.507, 21.779], [-0.208, 6.796, 19.939], [5.06, 5.009, 23.366], [8.864, 6.762, 18.495], [6.305, 5.009, 21.78], [7.607, 6.723, 20.124], [1.058, 1.51, 21.778], [8.836, 8.506, 21.976], [6.394, 8.382, 19.701], [-0.528, 8.45, 18.08], [2.251, 6.739, 20.172], [3.406, 4.562, 16.76], [6.841, 5.58, 17.93], [3.586, 8.509, 21.976], [9.168, 10.255, 23.79], [3.2, 1.494, 16.15], [2.419, 1.287, 18.076], [3.627, 6.833, 18.762], [0.729, 8.757, 15.075], [9.851, 2.417, 15.316], [4.903, 6.079, 16.493], [3.456, 3.562, 13.862], [5.513, 1.611, 20.467], [8.718, 2.766, 19.297], [5.148, 5.942, 13.858], [6.334, 2.226, 17.602], [9.846, 5.136, 18.079], [0.648, 2.273, 15.761], [2.054, 3.372, 20.094], [0.644, 7.496, 14.53], [7.174, 6.182, 15.722], [-0.41, 2.926, 19.492], [2.337, 10.307, 13.638], [6.251, 5.956, 16.749], [1.554, 3.126, 16.254], [2.06, 5.581, 17.854], [7.505, 8.424, 18.021]]}, "run_times": ["melt and quench of 2 cells with the learned potential PET-MAD, 64 runs (162 atoms): 2,825 to 5,617 s each on 4 vCPUs (AMD EPYC, Intel Xeon).", "r²SCAN relaxation, 127 runs (162 atoms): 125 to 1,172 s each on 16 vCPUs (AMD EPYC, Intel Xeon).", "HSE06 single point, 4 runs (162 atoms): 470 to 717 s each on 16 vCPUs (AMD EPYC, Intel Xeon)."]}